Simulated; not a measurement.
{"formula": "K2PtSe2", "space_group": "Immm", "property": "electric field gradients and quadrupole couplings", "method": {"name": "r²SCAN+rVV10", "program": "dft", "known_error": "In our tests on 74 crystals, 83 quadrupole couplings of various elements lay typically 10% from the measured ones, and within 25% four times in five, though small ones can be far off."}, "notes": ["The gradients are for atoms at rest. Vzz is the tensor's principal value of largest size. A coupling is the size of eQVzz/h, for the isotope's tabulated quadrupole moment Q (Stone, IAEA, INDC(NDS)-0833, 2021).", "Spin–orbit coupling is left out, which can move the gradients at and beside Pt. In our tests it moved some heavy elements' by next to nothing, and Bi's in Bi₂Se₃ by over half.", "The remaining notes are on the crystal's structure and ground state.", "The gap in r²SCAN+rVV10 is typically 20 to 30% too narrow, by our tests."], "caution": "Some of these results are doubtful; see the notes after them.", "values": {"sites": {"K": {"Vzz_1e21_V_per_m2": 1.13, "asymmetry": 0.9, "Vzz_axis": "along a", "isotope": "39K", "quadrupole_coupling_size_MHz": 1.65, "highest_NQR_line_MHz": 0.932}, "Pt": {"Vzz_1e21_V_per_m2": null}, "Se": {"Vzz_1e21_V_per_m2": -23.1, "asymmetry": 0.43}}}, "structure": {"cell": {"a": 3.749, "b": 7.329, "c": 9.604}, "sites": [["K", "4i", 0, 0, 0.3007], ["Pt", "2b", 0, 0.5, 0.5], ["Se", "4g", 0, 0.2229, 0]], "relaxed_in": "r²SCAN+rVV10", "starting_structure": "a calculated one from the Materials Project"}, "ground_state": {"method": "r²SCAN+rVV10", "program": "dft", "energy_above_hull_meV_per_atom": 0, "magnetic_order": "none"}, "notes_on_the_results": {"notes": ["In 10²¹ V/m², Vzz comes out as −7.49 (asymmetry 0.90) at Pt. That isn't given as a value, since it's what is left of large parts that cancel, on which our codes have disagreed.", "Where the asymmetry is near 1, Vzz's sign and axis say little.", "The remaining notes are on the crystal's structure and ground state.", "Learned potentials relaxed some other structures of this formula and put them higher, and DFT didn't calculate them, so one may still be lower."]}, "run_times": {"this_property": ["r²SCAN+rVV10 single point with electric field gradients (5 atoms, 288 k-points): 11 s on 4 vCPUs (AMD EPYC)."]}}